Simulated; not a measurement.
{"material": "amorphous Zn₇₄W₂₀In₆ oxide", "nominal_atomic_percent": {"In": 2.47, "O": 58.85, "W": 8.23, "Zn": 30.45}, "how_its_cells_were_made": "The learned potential PET-MAD-S 1.6 cooled 6 melts of about 98 atoms (starting temperature 2300 to 4400 K) at 51 to 96 K/ps, with its pressure corrected to DFT's, to 45% of their starting temperature, and then to 300 K in a few ps. VASP, in r²SCAN+rVV10 without spin, then relaxed each glass's atoms and volume at 0 K. Springs kept the hot anions from pairing. So fast a quench leaves more disorder than a real glass has, and the composition may really crystallise or unmix.", "cell": "Number 2 of 6. One cell's values scatter about the glass's.", "atoms_in_the_cell": {"In": 2, "O": 56, "W": 8, "Zn": 29}, "structure": {"method": "A learned potential's quench, last relaxed in r²SCAN+rVV10 by our DFT code.", "cubic_cell_side_angstrom": 10.825, "positions_angstrom": {"In": [[4.12, 3.04, 7.4], [0.6, 2.61, 8.45]], "O": [[6.12, 5.23, 0.44], [0.51, 1.64, 4.93], [6.26, 3.11, 7.94], [6.99, 8.71, 7.68], [1.04, 0.57, 7.8], [2.54, 9.7, 6.83], [7.73, 5.76, 3.11], [7.03, 0.63, 5.89], [0.79, 7.11, 10.4], [4.73, 7.8, 6.54], [1.98, 1.74, 9.88], [4.16, 2.26, 5.36], [9.41, 10.52, 7.1], [4.22, 0.01, 0.34], [2.98, 9.24, 9.55], [9.91, 4.92, 0.87], [7.17, 0.41, 9.18], [0.31, 8.44, 7.72], [2.59, 6.29, 8.21], [5.87, 5.76, 8.64], [3.71, 2.51, 1.71], [2.32, 0.3, 3.29], [9.99, 1.94, 10.07], [4.66, 10.04, 4.78], [5.9, 8.77, 10.68], [8.02, 4.15, 9.62], [0.06, 4.6, 8.69], [1.85, 4.85, 0.61], [2.68, 7.9, 4.58], [8.53, 8.28, 5.12], [8.46, 10.25, 1.31], [2.07, 3.37, 7.07], [8.17, 2.82, 1.99], [0.44, 9.82, 5.12], [4.44, 1.11, 8.34], [6.04, 3.85, 3.3], [8.14, 5.59, 6.81], [9.95, 7.55, 1.53], [7.87, 3.3, 5.05], [8.96, 8.61, 10.03], [9.44, 2.46, 7.34], [0.35, 10.02, 10.82], [9.93, 4.28, 3.63], [0.25, 5.99, 5.79], [2.34, 4.05, 4.05], [4.1, 5.71, 2.8], [10.74, 9.81, 2.6], [5.92, 0.87, 2.79], [3.76, 7.06, 10.77], [9.22, 0.54, 4.0], [3.67, 8.85, 1.92], [5.97, 2.65, 10.74], [0.33, 1.7, 2.06], [4.14, 3.98, 9.45], [4.88, 4.77, 6.18], [1.17, 6.4, 2.62]], "W": [[8.19, 4.05, 3.4], [3.65, 8.9, 5.67], [0.56, 0.59, 3.42], [9.75, 9.17, 0.69], [0.29, 10.01, 6.9], [0.42, 6.07, 0.97], [4.15, 8.81, 0.16], [6.21, 4.29, 9.77]], "Zn": [[7.66, 9.64, 6.19], [9.16, 4.38, 7.94], [5.7, 2.62, 1.88], [0.61, 1.08, 0.24], [1.19, 5.29, 7.27], [2.19, 2.52, 5.24], [6.75, 4.23, 6.37], [7.28, 9.31, 9.44], [6.26, 1.1, 7.55], [3.43, 2.6, 10.68], [3.0, 5.49, 9.96], [5.91, 5.64, 2.32], [3.0, 7.25, 2.8], [0.8, 5.16, 4.21], [2.8, 0.2, 8.8], [3.96, 0.45, 2.24], [1.75, 7.91, 8.9], [9.57, 9.23, 3.97], [2.87, 4.19, 2.2], [9.11, 3.28, 0.27], [9.39, 6.74, 5.75], [5.54, 0.87, 10.1], [8.92, 1.6, 5.65], [4.31, 6.14, 7.4], [5.49, 1.04, 4.71], [7.84, 0.69, 2.66], [7.11, 6.92, 7.67], [8.77, 1.27, 8.72], [4.36, 4.23, 4.39]]}}, "density": {"method": "The volume that VASP's r²SCAN+rVV10 gave after the learned potential's quench.", "known_error": "It was 4% from the measured density (root mean square) in 45 oxide glasses and dense films.", "g_per_cm3": 5.88}, "thermal_conductivity": {"method": "Calculated by the harmonic theory of Allen and Feldman, in r²SCAN+rVV10 without spin, by our plane-wave PAW DFT code. That relaxed the cell's atoms again at its volume, to 0.003 eV/Å, and found its force constants by perturbation theory, at 500 eV and Γ. They were interpolated to 4×4×4 wavevectors, with the long-ranged forces of the Born charges. A mode's diffusivity sums its couplings to the others by the heat flux, and we gave that sum's delta function a Gaussian's standard deviation of 1 meV, which is four spacings of the lower half of the modes. The modes have Bose–Einstein statistics, and the structure is frozen at every temperature. Anharmonicity, the long free paths of sound waves, any electrons' heat and a film's interfaces are left out.", "known_error": "It usually reads low, and it failed its check on films. For about 55 bulk oxide glasses at room temperature, it gave a median 0.8 of the measured value, and 0.65 to 1.1 for eight in ten. About a quarter of those were measured as diffusivities, which we multiplied by our own heat capacities. For 19 oxide and nitride films the median was 0.8 too, but that range was 0.5 to 1.6, and it predicted the changes between one laboratory's films no better than assuming none. In–Zn and In–Ga–Zn oxides read 0.45 to 0.75, and no oxide of Hf or Zr could be checked. Other temperatures are nearly unchecked, and the cold values can be much lower still, as Si₃N₄'s was at 100 K.", "at_300_k_w_per_m_k": 0.543, "along_x_y_and_z_at_300_k_w_per_m_k": [0.593, 0.499, 0.538], "by_temperature_w_per_m_k": {"100 K": 0.346, "150 K": 0.429, "200 K": 0.482, "250 K": 0.518, "300 K": 0.543, "400 K": 0.575, "500 K": 0.593, "600 K": 0.603}}, "dielectric_response": {"method": "Perturbation theory in r²SCAN+rVV10 by our DFT code, on a shifted 2×2×2 mesh, with the ions' part from the harmonic modes at Γ. One soft mode can dominate that part in a cell.", "known_error": "These weren't themselves checked against measurements. In 356 oxide cells both constants were a median 2% above those of a method in VASP, whose static constant erred by about 25% against measured oxides. That one was 1.6 to 1.8 times too high for five of nine films with much La or Zr, and only 0.4 to 0.6 of the four highest measured constants, those of Nb₂O₅, SrTa₂O₆, LaLuO₃ and a bismuth borate.", "electronic_dielectric_constant": 3.85, "static_dielectric_constant": 12.4, "mean_born_charges_e": {"In": 3.14, "O": -1.97, "W": 5.15, "Zn": 2.16}}, "run_times": ["r²SCAN+rVV10 relaxation, perturbation theory with a field and Allen–Feldman sums in our DFT code (95 atoms): 585 s on 16 vCPUs (AMD EPYC)."]}